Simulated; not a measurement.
{"formula": "Eu2DyNbO6", "space_group": "I4/m", "property": "magnetic ground state among collinear orders", "method": {"name": "r²SCAN", "program": "our DFT code", "known_error": "On compounds whose moments are Eu's in our tests, it told rightly whether a magnet has a net moment or is an antiferromagnet in 40 of 65, gave a net moment to 25 of the 51 antiferromagnets, and gave moments to all 6 that have no magnetic order. Its competing phases and elements may have used any of our builds. Put on one zero, their energies agreed within 0.13 meV per atom in nine of ten, but about one magnetic run in fifty ended in another state."}, "notes": ["The moments are spins alone, and a site's is that within a sphere whose radius is about 0.4 of its atom's shortest bond.", "Dy is calculated as trivalent, with its 4f electrons held in the core, so their moment and levels are left out. Its PAW file is pslibrary's, regenerated with an added f projector that was set by agreement with VASP.", "r²SCAN can make the volume of a compound of divalent Eu 5% too small.", "r²SCAN puts europium's filled 4f states too high, so the real gap may be much wider than r²SCAN's."], "caution": "Some of these results are doubtful; see the notes after them.", "values": {"magnetic_order_without_the_4f_moments_of_Dy": "ferromagnetic", "kind_of_order_is_decided_in_this_method": true, "net_moment_without_the_4f_moments_of_Dy_μB_per_formula_unit": 14.0, "magnetisation_without_the_4f_moments_of_Dy_T": 1.17, "site_moments_without_the_4f_moments_of_Dy_μB": {"Eu": 6.73, "Nb": 0.07}, "list_of_orders": [{"order": "parallel spins", "energy_meV_per_magnetic_atom": 0}, {"order": "spins opposed in none of the Eu–Eu pairs at 4.07 Å, all at 4.20 Å, none at 5.76 Å and all at 5.86 Å", "energy_meV_per_magnetic_atom": 1.1}, {"order": "spins opposed in all of the Eu–Eu pairs at 4.07 Å, all at 4.20 Å, none at 5.76 Å and none at 5.86 Å", "energy_meV_per_magnetic_atom": 1.6}, {"order": "spins opposed in half of the Eu–Eu pairs at 4.07 Å, half at 4.20 Å, half at 5.76 Å and half at 5.86 Å", "energy_meV_per_magnetic_atom": 2.5}]}, "structure": {"cell": {"a": 5.762, "c": 8.41}, "sites": [["Eu", "4d", 0, 0.5, 0.25], ["Dy", "2a", 0, 0, 0], ["Nb", "2b", 0, 0, 0.5], ["O", "4e", 0, 0, 0.2624], ["O", "8h", 0.1954, 0.3346, 0]], "relaxed_in": "r²SCAN", "starting_structure": "a calculated one from the Open Quantum Materials Database"}, "ground_state": {"method": "r²SCAN", "program": "our DFT code", "energy_above_hull_meV_per_atom": 23}, "notes_on_the_results": {"notes": ["By their coarse meshes of k-points, the list's energies can be several meV off.", "Going by its formulas, the lowest mixture of competing phases holds more trivalent Eu than the crystal does. r²SCAN binds that ion too weakly, and so puts the crystal too low against that mixture.", "The pairs that O bridges at over 140° are Eu–O–Eu at 5.76 Å (176°) and 5.86 Å (163°).", "This is the lowest state found from nine collinear starts. The list's distances and energies, per Eu, are from rougher runs with fewer k-points, on the structure relaxed from parallel spins. With the full k-points, and relaxed only where that promised a gain, the best other state lies 1.1 meV per Eu higher. The list leaves out further states, from +2.8 up."]}}